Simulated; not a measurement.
{"formula": "NiRh2O4", "space_group": "I4_1md", "property": "a calculation that gave no result", "of": {"calculation": "a search for hops in a learned potential", "settings": {"ion": "O", "by": "interstitial"}}, "method": {"name": "a search for hops in a learned potential, for the crystal as relaxed in r²SCAN+U (U = 2.4 eV on Ni)", "program": "UPET 0.3.1, and the DFT code"}, "notes": ["The remaining notes are on the crystal's structure and ground state.", "In our tests on oxides of divalent Mn or Ni, the gap in r²SCAN with a U was mostly too narrow, by up to 1.8 eV.", "r²SCAN+U can choose the wrong magnetic order, or give one to a crystal that really has none.", "With a U, an order of the d orbitals can distort a crystal far more than it really does."], "structure": {"cell": {"a": 6.106, "c": 8.269}, "sites": [["Ni", "4a", 0, 0, 0], ["Rh", "8b", 0, 0.2486, 0.6172], ["O", "8b", 0, 0.2196, 0.3685], ["O", "8b", 0, 0.2723, 0.8628]], "relaxed_in": "r²SCAN+U (U = 2.4 eV on Ni)", "starting_structure": "a calculated one from the Materials Project"}, "ground_state": {"method": "r²SCAN+U", "program": "dft", "energy_above_hull_meV_per_atom": 50, "magnetic_order": "antiferromagnetic"}, "notes_on_the_results": {"notes": ["No barrier is given for interstitial O, since the search in the learned potential failed to reach the saddle of a hop that may decide the barrier. So DFT had no sound path to calculate. The search ran in the learned potential PET-OMat, in a supercell of 56 atoms that repeats every 8.6 Å, with the crystal's lattice held. The interstitial and its saddles were then relaxed again in a cell of 280 atoms (16.0 Å), whose energies are given. The potential has no notion of charge. The interstitial can rest in several forms. Form A is a pair of O atoms 2.26 Å apart that share one O1 site. Form B, which is 0.01 eV higher, is a pair of O atoms 2.25 Å apart that share one O2 site. Form C, which is 0.42 eV higher, is a pair of O atoms 1.48 Å apart that share one O2 site. Form D, which is 0.36 eV higher, is at (0.14, 0.50, 0.09), with 1 Ni at 1.91 Å, 1 Rh at 1.96 Å and 1 O at 1.46 Å. Form E, which is 0.44 eV higher, is a pair of O atoms 1.46 Å apart that share one O1 site. Form F, which is 0.38 eV higher, is at (0.14, 0.00, 0.15), with 1 Ni at 1.91 Å, 1 Rh at 1.97 Å and 1 O at 1.46 Å. Form G is 0.68 eV higher. Energies are counted from the interstitial's lowest form. The interstitial's lowest hops are one from form A to form A, in which 3 atoms move, but not in step, by 1.46, 1.08 and 0.97 Å, with its saddle at 0.38 eV; one from form B to form C, in which 3 atoms move, but not in step, by 1.35, 1.26 and 0.84 Å, at 0.42 eV; one from form A to form E, in which 3 atoms move, but not in step, by 1.18, 1.08 and 0.78 Å, at 0.44 eV; one from form E to form E, in which 3 atoms move, but not in step, by 1.79, 0.83 and 0.78 Å, at 0.44 eV; one from form A to form E, in which 3 atoms move, but not in step, by 1.61, 1.46 and 0.83 Å, at 0.44 eV. Of 45 candidate hops, 21 were followed to a saddle. The search dropped 7 of the 45 beforehand, for lying over about 5 eV halfway or for sliding to another resting place. As the potential relaxes them, without DFT, the hops that it followed to a saddle cross the crystal along ⟨111⟩ at 0.38 eV, which is at best an upper limit. That figure doesn't count as a value. Halfway along, and roughly relaxed by the potential in the smaller cell, one hop whose saddle wasn't reached lies at 0.15 eV. The search broke down there, so that is no result. Every barrier, place, length and energy here, but the perfect crystal's, comes from structures that the learned potential relaxed and DFT didn't. Fixed settings of the search for hops, unless a run says otherwise: BFGS relaxes the defect's forms to 0.015 eV/Å or for 150 steps, whichever comes first. Each hop is first relaxed halfway along, in up to 5 of the roomiest ways past the atoms in between. Only hops that may bear on a barrier, and a few more, get a band, by one of those ways. Another way gets one only if its middle lies below that band's top, so a lower way can be missed. A band starts with 5 to 9 images between its ends, and has springs of 1 eV/Å² and the improved tangent. FIRE moves it to 0.3 eV/Å or for 25 steps, and then, with its top image climbing and looser limits for the others, to 0.04 eV/Å or for 80 steps. A band that passes a resting place is split there. A top image that hasn't settled is then moved on its own, by BFGS. A hop is given up if its ends relax to other places, if over 0.12 eV/Å is left on its top image, or if an atom jumps over 2.2 Å between images. In a larger cell BFGS relaxes each form and saddle to 0.01 eV/Å or for 110 steps, with a saddle kept from moving along its unstable mode, or along its band if none is found. It counts as lost there if its fastest atom's distance to one of its 4 nearest neighbours changes by over 0.3 Å. Any band still running 120 minutes into the search is stopped, and so is any relaxation at 180 minutes. Fixed settings of the denser bands in PET-OMat: up to 12 hops that still have no saddle, and may decide the easiest path or the barrier that was asked for, get such bands from two starts, and keep the lower. Those have 7 to 35 images between their ends, whatever number the run has set, and springs of 5 eV/Å². FIRE moves them whole for up to 250 steps, and only then do their top images climb, by BFGS. They are given up 220 minutes into the search, and in this potential the search's other two limits on time are 180 minutes longer than usual. Within one search, any second potential only recalculates the energies, with no atom moved, and its figures aren't given here.", "The remaining notes are on the crystal's structure and ground state.", "The crystal's relaxation began in space group I4_1/amd with 14 atoms in the primitive cell, and didn't keep that symmetry."]}, "run_times": {"this_calculation": ["The learned potential PET-OMat, relaxations and nudged elastic bands for an interstitial's hops, then single points of the smaller cell in MACE-MPA-0 (57 atoms, at least 21 paths, minima and saddles relaxed again with 281 atoms): 68 min on 16 vCPUs (Intel Xeon)."]}}